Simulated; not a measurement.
{"subject": "InGaZnO₄ with Pb on 25% of the Ga sites (3.1×10²¹ cm⁻³)", "series": ["Dopants on 25% of the Ga sites of InGaZnO₄ (3.1×10²¹ cm⁻³)", "Pb on Ga in InGaZnO₄"], "host": {"name": "InGaZnO₄", "space_group": "R3m", "conventional_vectors_ang": {"a": [-1.655, 2.867, 0.0], "b": [3.311, 0.0, 0.0], "c": [0.0, 0.0, -25.765]}, "about": "Its lattice was relaxed beforehand in our DFT code, with r²SCAN. It's a crystal with its Ga and Zn in separate layers. Real IGZO has those mixed, and in transistors is mostly amorphous.", "conduction_edge_at": "Γ", "valence_edge_at": "0.33 of the way from Γ to Z"}, "cell": {"about": "One neutral dopant in a periodic cell with the undoped lattice, so the dopants form an ordered array, all of them substitutional, with no pairs, clusters or compensating defects. It doesn't show whether so much can be dissolved, or how much of it would be active in a real sample. In particular, one neutral dopant can't form a negative DX centre by taking another's electron.", "formula": "Zn4In4Ga3O16Pb", "nearest_dopants_apart_ang": 6.6, "vectors_ang": [[-3.311, 5.734, 0.0], [6.621, 0.0, 0.0], [0.0, -3.823, -8.588]]}, "structure": {"method": "r²SCAN in VASP 6.6.1 (our patched build), on a k-mesh of 4×4×4, shifted off Γ, with our own optimiser. PBEsol first relaxed 6 starts with no symmetry in a cell of 63 atoms: the dopant on its site, with its neighbours moved out or in, with a bond broken in either of two ways, and shaken. r²SCAN then relaxed the lowest few there, each with the symmetry that it nearly had, and the best once more with no symmetry and a bond stretched. The lowest, and up to three others that might be lower at this concentration, were then relaxed in this cell. A form with less symmetry is taken only if it's lower by about 0.03 eV. In r²SCAN, a dopant whose valence differs from the replaced atom's began with a moment, and unless one is given lost it, or was lower without it. A hybrid's own relaxation, which wasn't run, might trap a carrier that this leaves free.", "site": "Ga site, beside 5 O", "point_group": "3m", "keeps_the_site's_symmetry": true, "dopant's_move_ang": 0.1, "bonds_ang": ["O 2.111", "O 2.111", "O 2.111", "O 2.166", "O 2.203"], "the_replaced_atom's_bonds_ang": ["O 1.911", "O 1.911", "O 1.911", "O 1.954", "O 1.971"], "atoms_near_the_dopant_ang": ["Pb 0.000 0.000 0.000", "O -1.826 1.054 0.085", "O 1.826 1.054 0.085", "O 0.000 -2.109 0.085", "O 0.000 0.000 2.166", "O 0.000 0.000 -2.203", "Zn -1.722 0.994 -2.487", "Zn 1.722 0.994 -2.487", "Zn 0.000 -1.989 -2.487"]}, "lattice_strain": {"method": "r²SCAN in VASP 6.6.1 (our patched build): the doped cell's stress, less the undoped cell's and corrected for the plane waves' cutoff and the forces left on its atoms, over the host's stiffness. This is the strain that would free the cell, to first order, averaged over the dopant's orientations. It includes the free carriers' own effect. The bands below are at the undoped lattice, and the gap's further change is the undoped host's under this strain, in r²SCAN.", "known_error": "Against measured lattices, for 17 dopants in Si, Ge, diamond, GaAs, GaSb and two oxides, the median error in the strain over the dopants' density was 0.25 Å³, or 9%, with every sign right, which passed our check. In those oxides, Nb's in SrTiO₃ was 1% too large, and Sn's in In₂O₃ 37% too small. It has no layered host.", "mean_linear_strain_percent": 1.632, "by_axis_percent": {"across c": 1.944, "along c": 1.007}, "linear_strain_over_the_dopants'_density_ang3": 5.32, "gap's_further_change_eV": -0.173}, "bands": {"method": "Each method is a self-consistent run in VASP 6.6.1 (our patched build) on the structure above, with a Gaussian smearing of 0.08 eV and no spin–orbit coupling. Our own script unfolds its orbitals by projecting them on the host's Bloch states. A doped cell's band edge is where most of the weight of the host's edge state has gone, so the dopant's own states may lie in the gap beyond it. Where the dopant splits degenerate states, an edge or valley is the mean of those that fold onto one k-point of the cell. Changes are from the same cell with no dopant, and an edge's own shift is against the mean potential at the cores of the host's atoms beyond the dopant's neighbours. A share on an atom is that of the weight within all the atoms' spheres. Carriers count as free where over half of their orbital (or 35%, if that gives a whole number of them) lies on the host's few states nearest the edge, or nearly all on its nearest dozen, and the edge itself holds some. Two filled orbitals that share one such state evenly count as one. The plane waves reach 430 eV, with the PAW files Ga_d_GW, In_d_GW, O_GW, Pb_d_GW and Zn_GW. HSE06 takes Pb_d for the dopant. Levels are from the doped cell's valence edge, and their ranges are over the k-points that were run. The dopant's own are the states with over a quarter of their weight on it, within the energies that were looked at. For these levels, an edge that isn't well defined is taken as the undoped cell's, aligned by the potential at the cores, or, in a cell with no free carriers or partly filled band, as its lowest empty level, if that is higher.", "known_error": "Which of a dopant's carriers are bound, and its own levels, weren't checked against measurements, and one dopant in a cell can't be a mixture of charge states. Mo on 6.25% of In₂O₃'s In sites has no free electrons here in HSE06, though measured Mo-doped films have 2 to 5×10²⁰ cm⁻³. In our tests on F in ZnO and Al in Si, a cutoff of 620 eV with finer grids moved the meta-GGAs' change of gap, Fermi level and mass by at most 1%. For Al in 54 atoms of Si, a finer k-mesh moved HSE06's by 3%, 1% and under 1%. The array's shape matters. For 147 dopants in two shapes of cell, scaled to one concentration, r²SCAN's change of gap differed by a median of 0.012 eV (28% of it), and for one in ten by over 0.04 eV, or more than its own size. ", "HSE06, a screened hybrid": {"k_mesh": "3×3×3, through Γ", "spin": "It was started with a moment, and the array's moments are all parallel. An edge's level is the two spins' mean.", "outcome": "The dopant mixes so strongly with the host's conduction band that its electrons are neither clearly free nor clearly bound, so they are given no number, Fermi level or mass.", "moment_bohr_magnetons": {"in_the_dopant's_sphere": 0.22, "in_its_neighbours'": 0.52}, "undoped_gap_eV": 2.996, "conduction_edge": {"note": "It isn't well defined, since the dopant spreads its weight over levels that lie well apart.", "split_in_the_majority_spin_between": [{"shift_eV": -1.68, "weight_percent": 66}, {"shift_eV": 1.32, "weight_percent": 32}]}, "valence_edge": {"shift_eV": -0.006, "weight_kept_percent": 91, "on_the_dopant_percent": 0.2, "minority_spin_over_majority_eV": 0.039}, "gap_between_the_cell's_filled_and_empty_bands_at_the_k_points_run_eV": -0.491, "impurity_bands_in_the_gap": [{"spin": "majority", "range_at_its_few_k_points_eV": [1.32, 2.71], "on_the_dopant_percent": 31, "on_its_neighbours_percent": 53, "can_hold_electrons": 1}], "dopant's_own_levels": [{"shell": "s", "spin": "majority", "range_at_its_few_k_points_eV": [2.29, 2.71], "on_the_dopant_percent": 31}], "energies_looked_at_eV": [-1.1, 6.5], "notes": ["The cell's own gap is negative, as its filled and empty bands overlap.", "Its k-mesh is too coarse to give a wide band's mean level or filling, and may part one such band into several entries."]}, "r²SCAN, a meta-GGA": {"k_mesh": "6×6×6, shifted off Γ", "spin": "It was started with a moment, and lost it.", "outcome": "The dopant mixes so strongly with the host's conduction band that its electrons are neither clearly free nor clearly bound, so they are given no number, Fermi level or mass.", "undoped_gap_eV": 1.748, "conduction_edge": {"note": "It isn't well defined, since the dopant spreads its weight over levels that lie well apart.", "split_between": [{"shift_eV": -0.942, "weight_percent": 77}, {"shift_eV": 1.501, "weight_percent": 21}]}, "valence_edge": {"shift_eV": -0.014, "weight_kept_percent": 92, "on_the_dopant_percent": 0.2}, "dopant's_own_levels": [{"shell": "s", "lies": "in the conduction band", "mean_eV": 2.04, "range_eV": [1.24, 2.33], "filled_percent": 46, "on_the_dopant_percent": 33}], "energies_looked_at_eV": [-1.2, 5.3], "notes": ["It may also have a state with a moment, as another method does. Their energies weren't compared."]}, "TASK, a meta-GGA made for band gaps": {"k_mesh": "6×6×6, shifted off Γ", "spin": "It was started with a moment, and the array's moments are all parallel. An edge's level is the two spins' mean.", "outcome": "The dopant mixes so strongly with the host's conduction band that its electrons are neither clearly free nor clearly bound, so they are given no number, Fermi level or mass.", "moment_bohr_magnetons": {"cell": 0.74, "in_the_dopant's_sphere": 0.25, "in_its_neighbours'": 0.45}, "undoped_gap_eV": 2.669, "conduction_edge": {"note": "It isn't well defined, since the dopant spreads its weight over levels that lie well apart.", "split_in_the_majority_spin_between": [{"shift_eV": -1.625, "weight_percent": 60}, {"shift_eV": 1.141, "weight_percent": 38}]}, "valence_edge": {"shift_eV": -0.001, "weight_kept_percent": 92, "on_the_dopant_percent": 0.2, "minority_spin_over_majority_eV": 0.04}, "impurity_bands_in_the_gap": [{"spin": "majority", "mean_eV": 1.96, "range_eV": [1.04, 2.24], "filled_percent": 87, "on_the_dopant_percent": 36, "on_its_neighbours_percent": 51, "can_hold_electrons": 1}, {"spin": "minority", "mean_eV": 2.53, "range_eV": [1.5, 2.85], "filled_percent": 13, "on_the_dopant_percent": 36, "on_its_neighbours_percent": 49, "can_hold_electrons": 1}], "dopant's_own_levels": [{"shell": "s", "lies": "in the gap", "spin": "majority", "mean_eV": 1.98, "range_eV": [1.36, 2.24], "filled_percent": 86, "on_the_dopant_percent": 36}, {"shell": "s", "lies": "in the gap", "spin": "minority", "mean_eV": 2.56, "range_eV": [1.84, 2.85], "filled_percent": 10, "on_the_dopant_percent": 36}], "energies_looked_at_eV": [-1.1, 6.2]}, "LAK, a meta-GGA made for gaps and bonding": {"k_mesh": "6×6×6, shifted off Γ", "spin": "It was started with a moment, and the array's moments are all parallel. An edge's level is the two spins' mean.", "outcome": "The dopant mixes so strongly with the host's conduction band that its electrons are neither clearly free nor clearly bound, so they are given no number, Fermi level or mass.", "moment_bohr_magnetons": {"cell": 0.73, "in_the_dopant's_sphere": 0.23, "in_its_neighbours'": 0.43}, "undoped_gap_eV": 1.981, "conduction_edge": {"note": "It isn't well defined, since the dopant spreads its weight over levels that lie well apart.", "split_in_the_majority_spin_between": [{"shift_eV": -1.212, "weight_percent": 69}, {"shift_eV": 1.352, "weight_percent": 28}]}, "valence_edge": {"shift_eV": -0.01, "weight_kept_percent": 92, "on_the_dopant_percent": 0.2, "minority_spin_over_majority_eV": 0.03}, "impurity_bands_in_the_gap": [{"spin": "majority", "mean_eV": 1.82, "range_eV": [0.78, 2.12], "filled_percent": 87, "on_the_dopant_percent": 34, "on_its_neighbours_percent": 49, "can_hold_electrons": 1}], "dopant's_own_levels": [{"shell": "s", "lies": "in the gap", "spin": "majority", "mean_eV": 1.85, "range_eV": [1.15, 2.12], "filled_percent": 86, "on_the_dopant_percent": 35}, {"shell": "s", "lies": "in the conduction band", "spin": "minority", "mean_eV": 2.53, "range_eV": [1.82, 2.81], "filled_percent": 5, "on_the_dopant_percent": 34}], "energies_looked_at_eV": [-1.1, 5.5]}}, "run_times": ["PBEsol relaxation of a doped cell in VASP, 6 runs (63 atoms): 304 to 717 s each on 8 vCPUs (AMD EPYC, Intel Xeon).", "r²SCAN relaxation of a doped cell in VASP, 2 runs (63 atoms): 5,710 to 8,597 s each on 32 vCPUs (AMD EPYC).", "r²SCAN relaxation of a doped cell in VASP, 2 runs (28 atoms): 298 to 2,253 s each on 16 vCPUs (AMD EPYC).", "r²SCAN bands of the doped cell in VASP, 2 runs (28 atoms): 983 to 1,265 s each on 16 vCPUs (AMD EPYC).", "r²SCAN stress of the doped cell in VASP (28 atoms): 1,505 s on 16 vCPUs (Intel Xeon).", "r²SCAN stress of the undoped cell in VASP (28 atoms): 1,023 s on 16 vCPUs (AMD EPYC).", "r²SCAN bands of the undoped cell in VASP (28 atoms): 681 s on 16 vCPUs (AMD EPYC).", "r²SCAN bands of the undoped cell with carriers in a uniform background in VASP (28 atoms): 618 s on 16 vCPUs (AMD EPYC).", "TASK bands of the doped cell in VASP (28 atoms): 1,072 s on 16 vCPUs (Intel Xeon).", "TASK bands of the undoped cell in VASP (28 atoms): 800 s on 16 vCPUs (Intel Xeon).", "TASK bands of the undoped cell with carriers in a uniform background in VASP (28 atoms): 610 s on 16 vCPUs (AMD EPYC).", "LAK bands of the doped cell in VASP (28 atoms): 771 s on 16 vCPUs (Intel Xeon).", "LAK bands of the undoped cell in VASP (28 atoms): 643 s on 16 vCPUs (AMD EPYC).", "LAK bands of the undoped cell with carriers in a uniform background in VASP (28 atoms): 654 s on 16 vCPUs (AMD EPYC).", "HSE06 bands of the doped cell in VASP (28 atoms): 4,448 s on 32 vCPUs (Intel Xeon).", "HSE06 bands of the undoped cell in VASP (28 atoms): 2,366 s on 32 vCPUs (AMD EPYC).", "HSE06 bands of the undoped cell with carriers in a uniform background in VASP (28 atoms): 2,464 s on 32 vCPUs (AMD EPYC)."]}